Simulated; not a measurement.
{"formula": "Pt2B", "space_group": "P6_3/mmc", "property": "relaxed structure and ground state", "method": {"name": "revPBE", "program": "dft", "in_general": "The crystal is relaxed with density functional theory in a plane-wave PAW code, using revPBE, a GGA functional, with spin. DFT starts from a learned potential's guess (PET-MAD or PET-OMat) where that lies near the starting structure, and from the starting structure too where the guess goes far. A few collinear magnetic orders are tried wherever a moment survives, and the relaxation keeps the starting symmetry unless such an order lowers it. All this is at 0 K, for perfectly ordered crystals, without zero-point energy, spin–orbit coupling, a Hubbard U or long-range dispersion forces."}, "structure": {"cell": {"a": 2.954, "c": 10.454}, "sites": [["Pt", "4f", "1/3", "2/3", 0.6166], ["B", "2c", "1/3", "2/3", 0.25]], "relaxed_in": "revPBE", "starting_structure": "a calculated one from the Materials Project", "before_relaxation": {"space_group": "P6_3/mmc", "cell": {"a": 2.928, "c": 10.357}, "sites": [["Pt", "4f", "1/3", "2/3", 0.6162], ["B", "2c", "1/3", "2/3", 0.25]]}}, "values": {"volume_Å3_per_atom": 13.17, "density_g_per_cm3": 16.86, "formation_energy_eV_per_atom": -0.188, "band_gap_eV": 0.0, "magnetic_order": "none"}, "notes_on_the_results": {"notes": ["Relaxed Pt₂B: space group P6_3/mmc, 6 atoms in the primitive cell, 13.17 Å³ per atom, 16.86 g/cm³", "Neighbours: Pt has 3 B at 2.20 Å and 10 Pt (1 at 2.79, 6 at 2.95 and 3 at 2.97 Å). B has 6 Pt at 2.20 Å [BPt₆ trigonal prism].", "Formation energy: −0.188 eV per atom, from fcc Pt (space group Fm-3m) and α-rhombohedral B (space group R-3m).", "Magnetism: no moments. No lower state came from starting with parallel spins.", "Band gap (revPBE): none, so it is a metal. The density of states at the Fermi level, averaged over about 0.1 eV, is 0.65 per eV per atom."], "on_the_method": {"caveats": ["This is the hexagonal structure that was first published. A later study finds Pt₂B to be monoclinic."]}}, "run_times": {"this_calculation": ["revPBE single point, 5 runs (6 atoms): from 5 s (192 k-points, spin-polarised) to 9 s (576 k-points, spin-polarised, light settings) on 4 vCPUs, summing to 31 s.", "revPBE relaxation, 2 runs (6 atoms): 8 s (676 k-points, 7 steps) and 10 s (1,445 k-points, 4 steps) on 4 vCPUs.", "revPBE single point with band energies (6 atoms, 676 k-points, bands at 226 k-points): 8 s on 4 vCPUs (AMD EPYC).", "Together these used 3.8 vCPU-minutes."]}}